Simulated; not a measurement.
{"material": "NiAl₃ with Au on 1 of 8 Ni sites and Ga on 7 of 24 Al sites", "family": "alloyed compounds of solder joints and wire bonds", "design": {"compound": "NiAl3", "pad_additive": "Au", "pad_percent": 10, "solder_additive": "Ga", "solder_percent": 30}, "formula": "Ni7AuAl17Ga7", "started_from": "a structure of the plain compound from a list of calculated crystals, which a learned potential may have relaxed", "space_group_of_that_start": "Pnma", "method": "r²SCAN, at 0 K, with the cell and atoms relaxed and without spin–orbit coupling", "check_against_measurements": {"summary": "For plain compounds the change of volume passed its check against diffraction, where differences between two missed by 1.6 percentage points (root mean square, 106 crystals), or 2.1 for those of Fe and Co (19). So did an additive's effect on it in alloys without Fe or Co, missing by 0.8 in 10 series. The heat was compared with calorimetry on 52 crystals, and on 11 additions, whose effects it missed by 3.7 kJ for each mole of atoms, against a bar of 2.5, and the energy above rivals is unchecked.", "properties": {"change of volume": {"bar": "missed, with an error in an additive's effect of 1.01 percentage points in alloys with Fe or Co, the only ones that missed, against a bar of 1 and 1.7 for predicting no change", "least_change_taken_as_resolved": "2.2 percentage points"}, "heat of reaction": {"bar": "missed, with an error in a change of 11 kJ for each mole of atoms, against a bar of 8 and 27 for predicting no change", "least_change_taken_as_resolved": "11.1 kJ/mol of atoms"}}}, "warnings": "The compound is in the lowest of the ordered structures that were tried, which isn't always the one that is known, and it may form only when hot or under pressure. Most measured compounds of Cu, Ni, Fe and Co give out more heat than is calculated, so a positive heat needn't mean that one doesn't form. The rivals are the elements and a list of binary compounds, calculated in the same way, with no solid solutions or ternary compounds. Phonons aren't tested.", "volume_change_on_forming_from_the_solid_elements_percent": -4.49, "heat_of_formation_kJ_per_mole_of_atoms": -32.59, "energy_above_its_rivals_kJ_per_mole_of_atoms": 6.06, "rivals_lowest_mixture_by_shares_of_the_atoms": {"Ga": 0.219, "AuAl2": 0.094, "Ni2Al3": 0.312, "NiAl3": 0.375}, "largest_move_of_an_atom_on_relaxing_angstrom": 0.29, "largest_strain_of_the_cells_shape_percent": 1.3, "passes_the_test_of_stability": false, "test_of_stability": "On relaxing, no atom moves by over 0.6 Å and the cell's shape strains by at most 12%. The crystal also lies at most 5 kJ for each mole of atoms above its rivals, or, if the compound without additives already lies above its own rivals, at most 5 kJ more than that.", "volume_cubic_angstrom_per_atom": 14.804, "density_g_per_cm3": 5.449, "structure_before_relaxing": {"cell_angstrom": [[4.8372, -7.3921, 0.0], [4.8372, 7.3921, 0.0], [-4.8372, 0.0, 6.6488]], "symbols": ["Al", "Al", "Al", "Al", "Al", "Al", "Al", "Al", "Al", "Ga", "Ga", "Ga", "Ni", "Ni", "Ni", "Ni", "Ga", "Al", "Al", "Al", "Al", "Al", "Al", "Al", "Al", "Ga", "Ga", "Ga", "Au", "Ni", "Ni", "Ni"], "fractional_positions": [[0.58013, 0.58013, 0.99398], [0.12299, 0.31767, 0.83074], [0.31767, 0.12299, 0.83074], [0.23692, 0.54225, 0.66926], [0.76308, 0.95775, 0.33074], [0.68233, 0.37701, 0.16926], [0.95775, 0.76308, 0.33074], [0.87701, 0.18233, 0.16926], [0.04225, 0.73692, 0.66926], [0.16385, 0.16385, 0.49398], [0.41987, 0.91987, 0.00602], [0.83615, 0.33615, 0.50602], [0.91436, 0.91436, 0.1315], [0.96713, 0.96713, 0.6315], [0.08564, 0.58564, 0.8685], [0.03287, 0.53287, 0.3685], [0.08013, 0.08013, 0.99398], [0.62299, 0.81767, 0.83074], [0.81767, 0.62299, 0.83074], [0.73692, 0.04225, 0.66926], [0.26308, 0.45775, 0.33074], [0.18233, 0.87701, 0.16926], [0.45775, 0.26308, 0.33074], [0.37701, 0.68233, 0.16926], [0.54225, 0.23692, 0.66926], [0.66385, 0.66385, 0.49398], [0.91987, 0.41987, 0.00602], [0.33615, 0.83615, 0.50602], [0.41436, 0.41436, 0.1315], [0.46713, 0.46713, 0.6315], [0.58564, 0.08564, 0.8685], [0.53287, 0.03287, 0.3685]]}, "structure_after_relaxing": {"cell_angstrom": [[4.8701, -7.4205, -0.0145], [4.8701, 7.4205, -0.0145], [-4.8899, -0.0, 6.5688]], "symbols": ["Al", "Al", "Al", "Al", "Al", "Al", "Al", "Al", "Al", "Ga", "Ga", "Ga", "Ni", "Ni", "Ni", "Ni", "Ga", "Al", "Al", "Al", "Al", "Al", "Al", "Al", "Al", "Ga", "Ga", "Ga", "Au", "Ni", "Ni", "Ni"], "fractional_positions": [[0.6048, 0.6048, 1.00588], [0.10036, 0.30635, 0.81496], [0.30635, 0.10036, 0.81496], [0.23189, 0.53517, 0.67096], [0.77295, 0.9711, 0.33988], [0.6931, 0.37464, 0.15761], [0.9711, 0.77295, 0.33988], [0.88493, 0.18557, 0.16548], [0.02651, 0.72312, 0.66074], [0.16902, 0.16902, 0.50895], [0.40539, 0.91078, -0.01048], [0.83331, 0.33155, 0.48546], [0.9161, 0.9161, 0.13836], [0.96498, 0.96498, 0.63608], [0.07883, 0.58075, 0.86228], [0.03514, 0.53333, 0.36668], [0.07989, 0.07989, 1.00175], [0.6174, 0.81878, 0.83867], [0.81878, 0.6174, 0.83867], [0.72312, 0.02651, 0.66074], [0.27224, 0.47308, 0.34844], [0.18557, 0.88493, 0.16548], [0.47308, 0.27224, 0.34844], [0.37464, 0.6931, 0.15761], [0.53517, 0.23189, 0.67096], [0.67628, 0.67628, 0.53649], [0.91078, 0.40539, -0.01048], [0.33155, 0.83331, 0.48546], [0.42224, 0.42224, 0.13151], [0.47043, 0.47043, 0.63962], [0.58075, 0.07883, 0.86228], [0.53333, 0.03514, 0.36668]]}, "additives_sites": "One ordered arrangement, the lowest that the learned potential PET-MAD found on relaxing candidates. It also gave the starting volume.", "run_times": ["search of arrangements with the learned potential PET-MAD (32 atoms): 261 s on 16 vCPUs (AMD EPYC).", "r²SCAN relaxation of the cell, 2 runs (32 atoms): 940 to 994 s each on 16 vCPUs (AMD EPYC, Intel Xeon).", "r²SCAN bands in the DFT code (32 atoms): 136 s on 16 vCPUs (AMD EPYC)."]}